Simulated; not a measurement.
{"formula": "Ni4Rh3", "space_group": "I4/mmm", "property": "optical response and colour of a metal", "method": {"name": "r²SCAN", "program": "dft", "known_error": "In our tests on 21 metals, its reflectance near 633 nm missed the measured one by 4 percentage points in the median, but by 19 to 28 in copper, TiN and AuAl₂, and in an earlier test by 38 in VN."}, "notes": ["The spectrum is that of independent particles, without local fields or spin–orbit coupling. The free electrons' damping isn't calculated, but taken as 0.1 eV. The transitions between bands are smeared by 0.1 eV, and their lifetimes, which would smooth peaks and dips, are left out.", "A reflectance is a flat surface's at normal incidence, and the colour is that of its mirror reflection in daylight. They and ε are means over polarisations. The film is free-standing and has that mean ε, and the sunlight is AM1.5G. The sphere is far smaller than the wavelength, and a value for a range is a mean over photon energy.", "These are the figures of the magnetic order that is given, and can change much with that order. The plasma energy and colour can be far off if the moments are false.", "The lowest plasmon is taken as the first energy at which ε₁ rises through zero with an ε₂ under 2, or under 5 if that zero is sharp.", "The remaining notes are on the crystal's structure and ground state.", "r²SCAN can give a metal moments that are too large, or that the real one lacks, and can choose the wrong order."], "caution": "The crystal's structure or ground state is in some doubt; see the notes after the results.", "structure": {"cell": {"a": 2.612, "c": 24.959}, "sites": [["Ni", "4e", 0, 0, 0.138], ["Ni", "4e", 0, 0, 0.428], ["Rh", "2a", 0, 0, 0], ["Rh", "4e", 0, 0, 0.29]], "relaxed_in": "r²SCAN", "starting_structure": "a calculated one from the Alexandria database"}, "values": {"unscreened_plasma_energy_of_free_electrons_eV": 6.55, "least_unscreened_plasma_energy_over_polarisations_eV": 5.38, "polarisation_of_plasmon_and_onset": "across c", "lowest_plasmon_eV": null, "interband_onset_eV": null, "reflectance_percent": {"450 nm": 72, "550 nm": 70, "633 nm": 74, "650 nm": 75}, "permittivity_at_633_nm": {"ε1": -20, "ε2": 25}, "interband_ε2": {"0.5 eV": 104, "0.75 eV": 75, "1 eV": 60, "1.25 eV": 50, "1.5 eV": 40, "2 eV": 24, "3 eV": 13, "5 eV": 5.0}, "plasmonic_quality_−ε1/ε2_at_633_nm": 0.78, "colour_CIELAB": {"L*": 87, "a*": 3, "b*": -1, "C*": 3}, "sunlight_absorbed_by_an_opaque_piece_percent": 24, "daylight_through_a_10_nm_film_percent": 16, "width_of_hyperbolic_range_eV": 0.0, "absorption_of_a_small_sphere_in_water_um2_per_um3": {"400 to 700 nm": 10, "700 to 1350 nm": 2.4}, "mean_interband_ε2_from_800_to_2500_nm": 62}, "ground_state": {"method": "r²SCAN", "program": "dft", "energy_above_hull_meV_per_atom": 39, "magnetic_order": "ferromagnetic"}, "notes_on_the_results": {"notes": ["The free electrons' plasma energy is 6.55 eV (7.1 across c and 5.4 along c). The plasmon is given for light polarised across c, where the crystal conducts best. That polarisation's ε₁ first rises through zero at 8.79 eV, but with an ε₂ of 2.0 that is too damped to count as a plasmon. With such a loss a zero counts only if its width is under a fifth of its energy, and this one's width is 4.14 eV. That polarisation has no plasmon up to 24 eV.", "For light polarised across c, the ε₂ of the transitions between bands is already over 1 at 0.3 eV, the lowest energy that is looked at, so no onset is given.", "The absorption of a small sphere of it in water has no strong, clear peak between 0.5 and 5 eV, but rises to 108 μm² per μm³ by 5 eV. The sphere's plasmon needs ε₁ near −3.5 and a small ε₂.", "The remaining notes are on the crystal's structure and ground state.", "Another structure of this formula, one from Alexandria in space group C2/m, lies 21 meV per atom below the crystal.", "The ground state leaves out spin–orbit coupling, which is strong on Rh, and can change or remove the moments, and with them the order and any gap."]}, "run_times": {"this_property": ["r²SCAN single point with independent-particle optics (7 atoms, 1,024 k-points, 512-point k-mesh for the optics, 131 bands, k·p interpolation between the k-points, spin-polarised): 3.5 min on 4 vCPUs (Intel Xeon)."]}}